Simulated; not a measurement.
{"formula": "Eu2BN2I", "space_group": "R-3m", "property": "band gap", "method": {"name": "HSE06, without phonons or spin–orbit coupling", "program": "our DFT code", "known_error": "In our tests on three rock-salt chalcogenides of divalent europium, HSE06's gap was 1 to 1.5 eV narrower than the measured one, and we have no test on its other compounds."}, "notes": ["The least direct gap is taken within one spin.", "With divalent europium this gap depends on the code: VASP's is usually about 0.3 eV narrower than our DFT code's.", "Spin–orbit coupling, which is left out, may narrow this gap.", "In our tests on 207 iodides, it took 0.2 eV off the gap in the median, and up to 0.5.", "HSE06's band edges were sought on its k-mesh, at points where the ground state's bands lie at or near their edges, and where its own levels pointed to a narrower gap. So a place that symmetry doesn't fix is usually taken from those bands, and is only rough.", "HSE06 with spin–orbit coupling isn't set up here for magnets.", "Coordinates of k are in the reciprocal axes of the conventional cell.", "The remaining notes are on the crystal's structure and ground state.", "r²SCAN can make the volume of a compound of divalent Eu 5% too small.", "r²SCAN puts europium's filled 4f states too high, so the real gap may be much wider than r²SCAN's.", "The ground state's two gaps alone don't show whether spin–orbit coupling has inverted the bands.", "r²SCAN can choose the wrong magnetic order, or give one to a crystal that really has none."], "caution": "The crystal's structure or ground state is in some doubt; see the notes after the results.", "structure": {"cell": {"a": 4.09, "c": 27.723}, "sites": [["Eu", "6c", 0, 0, 0.2561], ["B", "3a", 0, 0, 0], ["N", "6c", 0, 0, 0.0485], ["I", "3b", 0, 0, 0.5]], "relaxed_in": "r²SCAN", "starting_structure": "a calculated one from the Open Quantum Materials Database"}, "values": {"band_gap_eV": 1.78, "gap_type": "indirect", "valence_top_at": "near k = (0.23, 0.23, 0)", "conduction_bottom_at": "Γ", "least_direct_gap_eV": 1.91, "least_direct_gap_at": "Γ", "band_gap_with_spin_orbit_eV": null}, "ground_state": {"method": "r²SCAN", "program": "our DFT code", "energy_above_hull_meV_per_atom": 12, "band_gap_eV": 0.26, "band_gap_with_spin_orbit_eV": 0.09, "magnetic_order": "ferromagnetic", "kind_of_order_is_decided_in_this_method": false}, "notes_on_the_results": {"notes": ["Both edges belong to the majority spin.", "The remaining notes are on the crystal's structure and ground state.", "The crystal lies 12 meV per atom above another structure of this formula, one from the Materials Project in space group P2_1/m.", "The magnetic order is undecided, since the lowest states are too close to rank with confidence."]}, "run_times": {"this_property": ["Our DFT code, HSE06 single point with band energies (6 atoms, 50 k-points, bands at 3 k-points, spin-polarised): 25 s on 16 vCPUs (Intel Xeon)."]}}